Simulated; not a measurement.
{"formula": "Hf3TiZn8", "space_group": "P3m1", "property": "orbital make-up of the electronic states", "method": {"name": "r²SCAN, with Löwdin's projections of the states", "program": "our DFT code", "known_error": "In our tests on 61 crystals, our DFT code and VASP agreed within 0.05 eV on a centre and 1 point on a share nine times in ten, but another choice of orbitals often changes a share by 10 to 60% of itself, and typically moves a centre by 0.1 eV, or by 0.3 for an early metal's d and 0.7 for a metal's p."}, "notes": ["Our DFT code projects the states on free atoms' orbitals, made orthogonal by Löwdin's method, and our own script averages over energy, so counts and shares are approximate.", "A shell's centre is the mean energy of the middle 80% of its filled states, over all its element's atoms, and its marks are the means around their 10% and 90% points. Its count includes its share of the bonds, so a formally empty shell has one too.", "In our tests against measurement (in arXiv:1505.05245 and arXiv:2007.11150), r²SCAN put the d states of Zn and Cd 1.6 to 3.2 eV too high.", "Energies are from the Fermi level, and states are counted down to −17 eV. A shell may have gaps between its marks, so its centre is a mean and needn't be a level. Weight in a distant band can pull a mark far out, and the centre too.", "Densities of states are of both spins, and are converged to about 5%, except beside narrow peaks and in dips. Those at the Fermi level are averaged over about 0.1 eV, so beside a steep edge they take in its tail.", "The rest of the states lies in shells that aren't named, such as most elements' outer s, or in no orbital, as between the atoms. Most metals' empty p shells aren't projected on, so their neighbours' counts and shares take in part of that weight.", "These states are calculated without spin–orbit coupling, which would split Hf 5d.", "The remaining notes are on the crystal's structure and ground state.", "r²SCAN can give a metal moments that are too large, or that the real one lacks, and can choose the wrong order."], "caution": "The crystal's structure or ground state is in some doubt; see the notes after the results.", "values": {"filled_shells": {"Hf 5d": {"electrons_per_atom": 3.6, "centre_eV": -1.82, "lower_mark_eV": -6.0, "upper_mark_eV": -0.3}, "Ti 3d": {"electrons_per_atom": 3.1, "centre_eV": -1.14, "lower_mark_eV": -4.0, "upper_mark_eV": -0.3}, "Zn 3d": {"electrons_per_atom": 9.9, "centre_eV": -7.44, "lower_mark_eV": -8.0, "upper_mark_eV": -6.9}}, "states_at_the_fermi_level_per_eV_per_atom": 0.34, "mean_states_per_eV_per_atom_in_ranges_from_the_fermi_level": {"−1.5 to 0 eV": 0.66, "−0.3 to 0 eV": 0.48, "0 to 0.3 eV": 0.37, "0 to 1.5 eV": 0.44}, "shares_at_the_fermi_level_percent": {"Hf 5d": 53, "Ti 3d": 16, "Zn 3d": 2, "the rest": 29}, "states_at_the_fermi_level_per_eV_per_atom_of_its_element": {"Hf 5d": 0.71, "Ti 3d": 0.66, "Zn 3d": 0.011}}, "structure": {"cell": {"a": 5.14, "c": 8.283}, "sites": [["Hf", "1a", 0, 0, 0], ["Hf", "1a", 0, 0, 0.3715], ["Hf", "1b", "1/3", "2/3", 0.5115], ["Ti", "1b", "1/3", "2/3", 0.8737], ["Zn", "1c", "2/3", "1/3", 0.4402], ["Zn", "1c", "2/3", "1/3", 0.9384], ["Zn", "3d", 0.4949, 0.5051, 0.1879], ["Zn", "3d", 0.8381, 0.1619, 0.6899]], "relaxed_in": "r²SCAN", "starting_structure": "a calculated one from the Alexandria database"}, "ground_state": {"method": "r²SCAN", "program": "our DFT code", "energy_above_hull_meV_per_atom": 0, "magnetic_order": "antiferromagnetic", "kind_of_order_is_decided_in_this_method": false}, "notes_on_the_results": {"notes": ["Within 1.5 eV of the Fermi level the density of states, per eV and atom and averaged over about 0.1 eV, is highest (0.84) at −0.80 eV. It stays above half of that from −2.03 to −0.08 eV, which reaches beyond those 1.5 eV. Within 1.5 eV of the Fermi level it is lowest (0.26) at the upper end of that range.", "The remaining notes are on the crystal's structure and ground state.", "The magnetic order is undecided, since the lowest states are too close to rank with confidence."]}, "run_times": {"this_property": ["Our DFT code, r²SCAN single point with density of states (24 atoms, 192 k-points, 900-point k-mesh for the density of states, spin-polarised): 8.7 min on 16 vCPUs (Intel Xeon)."]}}